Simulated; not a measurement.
{"formula": "Rb4U3PuS12", "space_group": "Im-3m", "property": "magnetic ground state among collinear orders", "method": {"name": "r²SCAN+rVV10", "program": "dft", "known_error": "On compounds of Ce, Yb and the actinides in our tests, it told rightly whether a magnet has a net moment or is an antiferromagnet in 29 of 41, and gave moments to 30 of 43 that have no magnetic order."}, "notes": ["The moments are spins alone, and a site's is that within a sphere whose radius is about 0.4 of its atom's shortest bond.", "A label such as S1 counts that element's sites, in the structure's order.", "The values with spin–orbit coupling rest on a further run, with no atom moved and the spins started along c. All the others leave it out. A small change in an actinide's spin doesn't show that the coupling matters little.", "A partly filled 5f shell has several states in r²SCAN, and a calculation can end in one that is up to 0.1 eV per atom above the lowest, with another gap and another ranking of the magnetic orders.", "The moments on uranium and plutonium are the spins alone, without the orbital moment, which opposes the spin and is usually as large or larger. The real moments on uranium and plutonium, and their order, may be quite different, or they may vanish.", "r²SCAN puts the filled 5f levels of uranium and plutonium too high and the empty ones too low, so the real gap may be much wider than r²SCAN's."], "caution": "Some of these results are doubtful; see the notes after them.", "structure": {"cell": {"a": 10.371}, "sites": [["Rb", "8c", 0.25, 0.25, 0.25], ["U", "6b", 0, 0.5, 0.5], ["Pu", "2a", 0, 0, 0], ["S", "12d", 0.25, 0, 0.5], ["S", "12e", 0.2553, 0, 0]], "relaxed_in": "r²SCAN+rVV10", "starting_structure": "a calculated one from the Alexandria database"}, "values": {"magnetic_order": "antiferromagnetic", "kind_of_order_is_decided_in_this_method": true, "net_moment_μB_per_formula_unit": 0.0, "site_moments_μB": {"U": [1.16, -1.16, 0.05, -0.05], "Pu": [3.93, -3.93], "S1": 0.0, "S2": [0.07, -0.07, 0.04, -0.04, 0.0]}, "with_spin_orbit": {"sizes_of_spin_moments_μB": {"U": {"from": 0.05, "to": 1.06}, "Pu": 3.69}}, "without_it_on_the_same_k_points": {"sizes_of_spin_moments_μB": {"U": {"from": 0.04, "to": 1.16}, "Pu": 3.92}}, "list_of_orders": [{"order": "the ground state's order (spins opposed in half of the Pu–U pairs at 5.18 Å and all of the U–U pairs at 5.18 Å)", "energy_meV_per_magnetic_atom": -111}, {"order": "spins opposed in all of the Pu–U pairs at 5.18 Å and all of the U–U pairs at 5.18 Å", "energy_meV_per_magnetic_atom": -51}, {"order": "spins opposed in all of the Pu–U pairs at 5.18 Å and none of the U–U pairs at 5.18 Å", "energy_meV_per_magnetic_atom": -17.8}, {"order": "parallel spins", "energy_meV_per_magnetic_atom": 0}]}, "ground_state": {"method": "r²SCAN+rVV10", "program": "dft", "energy_above_hull_meV_per_atom": 38}, "notes_on_the_results": {"notes": ["By their coarse meshes of k-points, the list's energies can be several meV off.", "Spins are opposed in half of the Pu–U pairs at 5.19 Å and in all of the U–U pairs at 5.19 Å. The pairs that S bridges at over 140° are Pu–S–U at 5.19 Å (180°), half opposed; and U–S–U at 5.19 Å (180°), all opposed.", "This is the lowest state found from 16 collinear starts. The list's distances and energies, per magnetic atom, are from rougher runs with fewer k-points, on one structure close to the final one. With the two compared states relaxed and with the full k-points, this state lies 87 meV per magnetic atom below parallel spins. The list leaves out further states, from −2.3 up. The atoms that count as magnetic here are 2/3 of the U and all of the Pu.", "Parallel spins weren't found with it split alike, so the difference between the two isn't a coupling of spins alone.", "A distortion to a lower symmetry strains the crystal by up to 0.2% and shifts atoms by up to 0.05 Å, which is averaged out in the structure that is given. Before that averaging, 1/3 of U has 6 S (2 at 2.52, 2 at 2.54 and 2 at 2.55 Å) and 2/3 has 6 S (2 at 2.55, 2 at 2.59 and 2 at 2.64 Å); Pu has 6 S (2 at 2.63, 2 at 2.64 and 2 at 2.67 Å).", "The ground state's band edges weren't searched for again with spin–orbit coupling, so its gap with that may be too wide."]}}